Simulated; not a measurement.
{"formula": "PbSn3Te4", "space_group": "Pm-3m", "property": "pair of antisites", "of": {"defect": "Pb and Sn on each other's sites", "charge": 0}, "method": {"name": "r²SCAN+rVV10 supercell, relaxed in a fixed cell", "program": "dft", "known_error": "It wasn't checked against measurement; in seven tests a larger cell changed it by up to 0.34 eV, and may change it by more where the two atoms aren't neighbours or leave their sites."}, "notes": ["Two nearby atoms of unlike elements, from among Pb, Sn and Te, were exchanged in a supercell of 64 atoms that repeats every 12.7 Å, and all atoms were relaxed in the fixed cell.", "Only the neutral defect was calculated, though in a crystal with a gap a charged one may cost less.", "An element's sites are numbered in the order in which the structure lists them.", "The values leave out spin–orbit coupling.", "The remaining notes are on the crystal's structure and ground state.", "Without spin–orbit coupling, the gap in r²SCAN+rVV10 of a compound of Pb, Bi or Po can be far wider than the real one, as it is in PbTe and Bi₂Te₃."], "caution": "Some of these results are doubtful; see the notes after them.", "structure": {"cell": {"a": 6.375}, "sites": [["Pb", "1a", 0, 0, 0], ["Sn", "3c", 0, 0.5, 0.5], ["Te", "1b", 0.5, 0.5, 0.5], ["Te", "3d", 0.5, 0, 0]], "relaxed_in": "r²SCAN+rVV10", "starting_structure": "an ordered model of a disordered alloy, made by putting other elements into a structure from the Materials Project or the Crystallography Open Database and relaxing it with the learned potential PET-OMat"}, "values": {"energy_to_exchange_two_nearby_atoms_eV": -0.03}, "ground_state": {"method": "r²SCAN+rVV10", "program": "dft", "energy_above_hull_meV_per_atom": 5, "magnetic_order": "none"}, "notes_on_the_results": {"notes": ["The cheapest pair is Pb–Sn (4.51 Å), whose exchange takes −0.03 eV. Since that is below zero, the crystal is lower with some atoms exchanged than in this order.", "The mean distance to the atoms that were nearest to each site goes from 3.19 to 3.15 Å with Sn on Pb's site (6 Te) and from 3.19 to 3.22 Å with Pb on Sn's site (6 Te).", "The crystal's gap in r²SCAN+rVV10 is 0.08 eV, and the swap leaves no level deep in it, and no free electrons or holes.", "A learned potential (PET-OMat) gave DFT its first guess, and found no other low minimum by pushing the atoms around this pair, leaving aside any in which it goes back. Further pairs were relaxed only with that potential, which puts Sn–Te1 (3.19 Å), Sn–Te2 (3.19 Å), Pb–Te2 (3.19 Å) and Pb–Te1 (5.52 Å) higher, though it can misrank them."]}, "run_times": {"this_property": ["The learned potential PET-OMat, relaxations of a supercell with an antisite pair (64 atoms, 5 defect positions): 25 s on 16 vCPUs (Intel Xeon).", "r²SCAN+rVV10 relaxation in a fixed cell, 2 runs (64 atoms, 4 k-points, 2 steps): 20 to 21 s each on 16 vCPUs (AMD EPYC).", "r²SCAN+rVV10 single point, 3 runs (64 atoms): from 38 s (4 k-points, spin-polarised) to 81 s (3×3×3 k-mesh) on 16 vCPUs (AMD EPYC), summing to 2.6 min.", "r²SCAN+rVV10 single point, 2 runs (8 atoms): 4 s (32 k-points) and 10 s (6×6×6 k-mesh) on 4 vCPUs (AMD EPYC).", "Together these used 61 vCPU-minutes.", "Its runs, timed or not, include those on the perfect crystal."]}}